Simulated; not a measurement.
{"formula": "Ti2FeAl", "space_group": "P4/mmm", "property": "orbital make-up of the electronic states", "method": {"name": "r²SCAN, with Löwdin's projections of the states", "program": "our DFT code", "known_error": "In our tests on 61 crystals, our DFT code and VASP agreed within 0.05 eV on a centre and 1 point on a share nine times in ten, but another choice of orbitals often changes a share by 10 to 60% of itself, and typically moves a centre by 0.1 eV, or by 0.3 for an early metal's d and 0.7 for a metal's p."}, "notes": ["Our DFT code projects the states on free atoms' orbitals, made orthogonal by Löwdin's method, and our own script averages over energy, so counts and shares are approximate.", "A shell's centre is the mean energy of the middle 80% of its filled states, over all its element's atoms, and its marks are the means around their 10% and 90% points. Its count includes its share of the bonds, so a formally empty shell has one too.", "Energies are from the Fermi level, and states are counted down to −12 eV, or −17 for Ti 3d and Al 3p. A shell may have gaps between its marks, so its centre is a mean and needn't be a level. Weight in a distant band can pull a mark far out, and the centre too.", "Densities of states are of both spins, and are converged to about 5%, except beside narrow peaks and in dips. Those at the Fermi level are averaged over about 0.1 eV, so beside a steep edge they take in its tail.", "The rest of the states lies in shells that aren't named, such as most elements' outer s, or in no orbital, as between the atoms. Most metals' empty p shells aren't projected on, so their neighbours' counts and shares take in part of that weight.", "The remaining notes are on the crystal's structure and ground state.", "r²SCAN puts the magnetic metals Cr, Fe and Co too low in energy beside many of their compounds, so one that has been made can seem unstable, most of all where that element is among its competing phases.", "r²SCAN can give a metal moments that are too large, or that the real one lacks, and can choose the wrong order."], "caution": "The crystal's structure or ground state is in some doubt; see the notes after the results.", "structure": {"cell": {"a": 3.118, "c": 6.108}, "sites": [["Ti", "2g", 0, 0, 0.2264], ["Fe", "1c", 0.5, 0.5, 0], ["Al", "1d", 0.5, 0.5, 0.5]], "relaxed_in": "r²SCAN", "starting_structure": "a calculated one from the Alexandria database"}, "values": {"filled_shells": {"Ti 3d": {"electrons_per_atom": 3.0, "centre_eV": -2.02, "lower_mark_eV": -4.1, "upper_mark_eV": -0.5}, "Fe 3d": {"electrons_per_atom": 6.8, "centre_eV": -2.27, "lower_mark_eV": -3.6, "upper_mark_eV": -1.0}, "Al 3p": {"electrons_per_atom": 2.6, "centre_eV": -3.03, "lower_mark_eV": -6.2, "upper_mark_eV": -1.1}}, "states_at_the_fermi_level_per_eV_per_atom": 0.62, "mean_states_per_eV_per_atom_in_ranges_from_the_fermi_level": {"−1.5 to 0 eV": 0.77, "−0.3 to 0 eV": 0.47, "0 to 0.3 eV": 0.73, "0 to 1.5 eV": 1.11}, "shares_at_the_fermi_level_percent": {"Ti 3d": 66, "Fe 3d": 16, "Al 3p": 6, "the rest": 12}, "states_at_the_fermi_level_per_eV_per_atom_of_its_element": {"Ti 3d": 0.82, "Fe 3d": 0.4, "Al 3p": 0.14}}, "ground_state": {"method": "r²SCAN", "program": "our DFT code", "energy_above_hull_meV_per_atom": 21, "magnetic_order": "ferrimagnetic", "kind_of_order_is_decided_in_this_method": false}, "notes_on_the_results": {"notes": ["Within 1.5 eV of the Fermi level the density of states, per eV and atom and averaged over about 0.1 eV, is highest (1.52) at +0.75 eV. Within 1.5 eV of the Fermi level it is lowest (0.42) at −0.20 eV.", "The remaining notes are on the crystal's structure and ground state.", "The magnetic order is undecided, since the lowest states are too close to rank with confidence."]}, "run_times": {"this_property": ["Our DFT code, r²SCAN single point with density of states (4 atoms, 726 k-points, 4,851-point k-mesh for the density of states, spin-polarised): 24 s on 4 vCPUs (AMD EPYC)."]}}